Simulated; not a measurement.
{"formula": "CoBr2·2H2O", "space_group": "C2/m", "property": "electric field gradients and quadrupole couplings", "method": {"name": "r²SCAN+U+rVV10 (U = 2.3 eV on Co)", "program": "dft", "known_error": "In our tests on 74 crystals, none a known magnet or with a U, 83 quadrupole couplings lay typically 10% from the measured ones, but small ones can be far off, and in four salts with nearly degenerate d orbitals Fe's Mössbauer splittings were mostly 1.6 to 3 times too large."}, "notes": ["The gradients are for atoms at rest. Vzz is the tensor's principal value of largest size. A coupling is the size of eQVzz/h, for the isotope's tabulated quadrupole moment Q (Stone, IAEA, INDC(NDS)-0833, 2021).", "The gradients are those of the magnetic state, whose order, uneven filling of the orbitals or slight distortion can give a site a gradient or an asymmetry that the structure's symmetry forbids. Where it makes a site's atoms differ, the largest is given. An NQR line leaves out the hyperfine field of that order, which would split it.", "Our tests had no ²H. Where water or a CH₃, NH₃ or NH₄ group turns, a measured coupling is an average, and can be far smaller.", "The remaining notes are on the crystal's structure and ground state.", "In our tests on oxides, the gap in r²SCAN with a U missed measured ones by 0.5 eV on average, and was about as often too wide as too narrow.", "r²SCAN+U+rVV10 can choose the wrong magnetic order, or give one to a crystal that really has none."], "caution": "The crystal's structure or ground state is in some doubt; see the notes after the results.", "structure": {"cell": {"a": 7.631, "b": 8.68, "c": 3.707, "beta": 97.96}, "sites": [["Co", "2a", 0, 0, 0], ["O", "4g", 0, 0.2327, 0], ["H", "8j", 0.0865, 0.2986, 0.1436], ["Br", "4i", 0.245, 0, 0.5651]], "relaxed_in": "r²SCAN+U+rVV10 (U = 2.3 eV on Co)", "starting_structure": "a calculated one from the Materials Project"}, "values": {"sites": {"Co": {"Vzz_1e21_V_per_m2": -11.8, "asymmetry": 0.4, "isotope": "59Co", "quadrupole_coupling_size_MHz": 119, "highest_NQR_line_MHz": 25.2}, "O": {"Vzz_1e21_V_per_m2": -16.1, "asymmetry": 0.56, "isotope": "17O", "quadrupole_coupling_size_MHz": 9.98, "highest_NQR_line_MHz": 2.84}, "H": {"Vzz_1e21_V_per_m2": 3.77, "asymmetry": 0.14, "isotope": "2H", "quadrupole_coupling_size_MHz": 0.26, "highest_NQR_line_MHz": 0.205}, "Br": {"Vzz_1e21_V_per_m2": -9.74, "asymmetry": 0.5, "Vzz_axis": "along b", "isotope": "79Br", "quadrupole_coupling_size_MHz": 72.7, "highest_NQR_line_MHz": 37.8}}}, "ground_state": {"method": "r²SCAN+U+rVV10", "program": "dft", "energy_above_hull_meV_per_atom": 2, "magnetic_order": "antiferromagnetic"}, "notes_on_the_results": {"notes": ["By Löwdin's projections, Br's p orbital along the axis of Vzz holds 1.91 electrons, and the two across it 1.84 each on average. These counts move charge from anions to cations, so they compare only between sites with like neighbours, and to about 0.03 electron. In our tests an imbalance of under 0.2 electron followed the gradient poorly.", "The remaining notes are on the crystal's structure and ground state.", "The electrons with a U may settle in several states, and this is the lowest that a search found in this cell."]}, "run_times": {"this_property": ["r²SCAN+U+rVV10 single point with electric field gradients (18 atoms, 168 k-points, spin-polarised): 17 s on 16 vCPUs (AMD EPYC).", "r²SCAN+U+rVV10 single point (18 atoms, 168 k-points, spin-polarised): 20 s on 16 vCPUs (AMD EPYC).", "Together these used 9.9 vCPU-minutes."]}}